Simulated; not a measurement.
{"material": "amorphous SiO₂/largely crystalline HfO₂ with an oxide layer of C, at 3.6×10¹⁴ cations/cm²", "family": "thinner and thicker dipole layers between amorphous silica and largely crystalline hafnia", "design": {"dopant": "C", "codopant": null, "share": 50, "cations": 4}, "added_cations_1e14_per_cm2": {"C": 3.63}, "method": "Learned potentials made this structure. NEP89 quenched the two films, and PET-MAD relaxed them, and then, with every mass set to 25 u, melted the middle of the stack at 5000 K, held it at 3200 K for 4.5 ps, cooled it to 1400 K in 9 ps and then to 100 K, and relaxed it. r²SCAN at 500 eV (PAW, Γ point, dipole correction) then relaxed it for up to 12 steps, towards 0.12 eV/Å. Atoms tagged 0 stayed where the potentials put them, and those tagged 2 moved as one body. The undoped stacks' and crystalline oxides' values were calculated beforehand in the DFT code, with the same PAW files. A threshold shift is the vacuum step of a blank, which is the same stack with a layer of HfO₂, less this stack's. In trials with C alone, at eight cations a cell, no chain of bonds joined the silica to the hafnia in 12 of 16 cells. The shift of such a cell is that of two separate faces with the oxide between them, and not of a bonded gate stack. About half of the carbon was free CO₂. The blank's layer has as many cations as this one. What HSE06 adds to the blank is taken from a blank with eight. No cell was tested for whether bonds still join the silica to the hafnia.", "check_against_measurements": "At this dose the method failed its check. With La, Al and Y, mean shifts from the blank were 0.165 V off, where predicting no shift gives 0.166, though the three came out in the measured order. From the stack with no layer, which wasn't the check's zero, they were 0.05 V off. The measured values were interpolated or scaled from other doses, and the other elements and quantities are unchecked at this one. No measured shift was compared for C.", "limits": "There is no silicon channel, gate metal or fixed charge, and the layer was put at the interface by hand. The potentials have no explicit long-range electrostatics. PET-MAD's energies favour large dipoles more than r²SCAN's do, so it probably exaggerates differences between layers. The slab's free faces can set its gap. The melt's height is fixed by an assumed volume for each oxide, which the added thickness mostly repeats.", "note": "This is one small glass. Its step scatters from glass to glass by 0.6 to 1.2 V, depending on the layer, so only the mean of many is a prediction. A state's shares are as the DFT code divides it among the atoms, and another division would give other shares.", "zero_of_the_shifts": "The blank only adds HfO₂ to HfO₂, which should shift nothing, yet its vacuum step lies 0.21 ± 0.05 V from that of the stack with no layer, for an unknown cause. So the zero of these shifts is unsure by about that much, and those from the blank were mostly more negative than the measured ones.", "r2SCAN": {"vacuum_step_hafnia_less_silica_eV": -1.117, "slab_gap_eV": 3.95, "highest_filled_state_shares": {"O": 0.93, "Si": 0.0, "Hf": 0.06, "C": 0.0}, "lowest_empty_state_shares": {"O": 0.38, "Si": 0.0, "Hf": 0.62, "C": 0.0}, "threshold_shift_V": -0.803, "largest_force_left_eV_per_angstrom": 0.186, "dopants": {"C": {"effective_coordination_number": 2.23, "oxygen_bond_angstrom": 1.19, "share_of_its_oxygens_on_Si": 0.0, "share_of_its_oxygens_on_Hf": 0.33}}, "Si_O_Si_bridges": 46, "oxygens_on_one_Si": 4, "O_O_bonds": 0}, "structure_from_the_learned_potentials": {"cell_angstrom": [10.5, 10.5, 29.0], "elements": "O O O O O O O O Si O Si O O O Si O Si O O Si O Si O O Si Si Si O O O Si O O O Si O Si O O O Si O O O O O O O O Si Si Si Si O Si O O O O Si O O Si O Si O Si O O O Si Si Hf O O Hf Hf O O O O Hf O O O O O Hf O Hf O O O O Hf O O Hf O Hf O Hf O O O O O O Hf O O O O Hf Hf Hf O Hf O O Hf O O O Hf O Hf O O O Hf Hf O O Hf O Hf O O O Hf O Hf O C O O O C O C O O O C O", "tags": "001010101101101100101000000111100101010101101000101000101111001110101011212122221212212111121121211212122211222212112122112122122122112111121211111111111111", "positions_angstrom": [[5.346, 7.885, 5.774], [6.791, 5.822, 6.175], [7.56, 9.302, 18.079], [0.037, 2.566, 6.99], [5.82, 6.241, 11.95], [3.437, 4.273, 8.409], [8.296, 5.13, 12.289], [1.665, 0.792, 6.022], [3.374, 8.966, 11.33], [6.814, 1.751, 10.434], [1.586, 2.216, 6.784], [7.15, 5.018, 9.989], [0.006, 9.118, 11.065], [2.336, 8.826, 7.52], [7.915, 0.78, 9.768], [2.222, 2.636, 10.645], [7.77, 0.373, 6.623], [4.191, 5.452, 6.15], [5.974, 3.698, 11.854], [1.474, 7.513, 7.997], [4.455, 1.732, 12.034], [8.383, 5.905, 6.444], [7.542, 0.557, 8.218], [5.347, 9.317, 7.97], [9.937, 8.491, 6.234], [5.214, 8.133, 9.085], [2.143, 9.734, 6.159], [0.072, 3.746, 12.375], [4.684, 8.738, 12.264], [3.813, 8.421, 9.863], [9.68, 0.011, 11.159], [5.153, 6.782, 8.17], [8.458, 3.424, 8.309], [1.942, 1.866, 13.006], [2.932, 2.97, 9.224], [2.78, 10.484, 11.249], [5.375, 6.476, 6.573], [7.048, 8.124, 13.094], [8.534, 5.994, 8.069], [2.193, 8.032, 11.919], [9.028, 3.075, 6.811], [7.105, 6.017, 14.895], [9.805, 4.786, 10.13], [8.937, 9.77, 6.324], [0.085, 6.486, 11.877], [9.098, 7.178, 5.697], [3.725, 9.862, 5.718], [1.899, 6.135, 7.217], [8.083, 10.116, 10.963], [8.52, 4.809, 9.18], [6.005, 7.859, 11.891], [2.922, 4.879, 6.978], [5.168, 9.394, 6.342], [10.449, 7.977, 7.688], [7.387, 7.579, 14.6], [0.84, 8.941, 5.455], [6.323, 8.13, 10.287], [10.083, 0.987, 12.41], [8.931, 8.037, 14.88], [0.366, 2.287, 13.052], [6.382, 10.398, 5.909], [2.355, 1.893, 8.17], [0.84, 7.707, 11.088], [4.512, 2.592, 9.651], [5.454, 2.448, 10.949], [8.192, 1.866, 6.115], [2.872, 1.54, 11.731], [2.261, 3.598, 6.186], [1.344, 7.251, 9.604], [8.988, 4.465, 5.96], [9.838, 5.036, 11.736], [6.819, 5.032, 11.572], [3.968, 2.451, 23.12], [1.911, 9.219, 17.634], [2.679, 4.204, 23.49], [8.494, 9.359, 16.303], [1.303, 4.202, 22.02], [0.181, 9.453, 21.723], [7.96, 5.946, 21.529], [7.955, 9.448, 21.529], [1.611, 5.753, 17.811], [3.965, 9.451, 23.121], [6.672, 8.48, 15.822], [5.434, 5.952, 21.722], [5.119, 7.701, 23.541], [6.648, 1.538, 19.427], [2.707, 9.451, 21.537], [7.493, 4.887, 16.492], [1.373, 4.228, 19.914], [0.12, 4.53, 18.217], [6.642, 6.195, 17.776], [7.925, 7.7, 23.482], [1.834, 0.567, 19.872], [5.884, 1.44, 14.831], [1.302, 7.704, 22.022], [9.417, 7.425, 19.667], [2.674, 0.701, 23.492], [2.926, 9.283, 19.419], [6.793, 7.731, 19.895], [3.971, 5.951, 23.118], [0.978, 2.704, 17.758], [6.554, 4.202, 22.015], [4.697, 9.673, 18.661], [10.365, 7.704, 23.545], [5.121, 4.201, 23.542], [2.677, 7.704, 23.493], [3.849, 4.151, 19.362], [4.12, 7.283, 18.982], [9.213, 9.451, 23.113], [2.71, 5.955, 21.536], [0.183, 2.453, 21.724], [5.429, 9.453, 21.725], [6.762, 4.201, 19.858], [9.215, 2.452, 23.113], [8.788, 9.244, 19.623], [2.382, 2.436, 19.293], [5.117, 0.702, 23.544], [5.396, 3.013, 18.716], [7.924, 0.704, 23.478], [10.364, 0.702, 23.542], [2.758, 5.924, 19.404], [7.423, 3.169, 14.713], [7.926, 4.204, 23.491], [9.371, 0.708, 19.474], [6.546, 0.703, 22.012], [7.957, 2.46, 21.53], [10.122, 1.841, 16.352], [0.186, 5.954, 21.729], [10.368, 4.2, 23.544], [3.888, 1.786, 18.321], [1.3, 0.702, 22.02], [9.215, 5.95, 23.116], [9.056, 5.68, 17.539], [1.738, 7.703, 19.979], [6.549, 7.703, 22.012], [8.901, 3.109, 17.393], [5.762, 8.12, 18.105], [6.078, 3.625, 17.006], [10.178, 9.148, 17.618], [2.709, 2.449, 21.538], [8.023, 5.99, 19.406], [5.431, 2.453, 21.724], [8.408, 2.424, 19.481], [9.309, 4.306, 19.742], [6.644, 2.294, 14.791], [0.133, 5.457, 15.156], [1.309, 7.454, 15.154], [0.003, 2.5, 14.602], [0.707, 6.468, 15.161], [4.24, 7.391, 16.255], [0.817, 9.662, 17.226], [9.563, 1.06, 9.863], [3.616, 5.401, 15.254], [0.785, 0.118, 16.382], [3.918, 6.392, 15.753], [8.578, 0.71, 15.866]]}, "structure_after_r2SCAN": {"cell_angstrom": [10.5, 10.5, 29.0], "elements": "O O O O O O O O Si O Si O O O Si O Si O O Si O Si O O Si Si Si O O O Si O O O Si O Si O O O Si O O O O O O O O Si Si Si Si O Si O O O O Si O O Si O Si O Si O O O Si Si Hf O O Hf Hf O O O O Hf O O O O O Hf O Hf O O O O Hf O O Hf O Hf O Hf O O O O O O Hf O O O O Hf Hf Hf O Hf O O Hf O O O Hf O Hf O O O Hf Hf O O Hf O Hf O O O Hf O Hf O C O O O C O C O O O C O", "tags": "001010101101101100101000000111100101010101101000101000101111001110101011212122221212212111121121211212122211222212112122112122122122112111121211111111111111", "positions_angstrom": [[5.346, 7.885, 5.774], [6.791, 5.822, 6.175], [7.882, 9.348, 18.034], [0.037, 2.566, 6.99], [5.88, 6.27, 11.982], [3.437, 4.273, 8.409], [8.326, 5.095, 12.269], [1.665, 0.792, 6.022], [3.376, 8.952, 11.319], [6.842, 1.778, 10.419], [1.586, 2.216, 6.784], [7.156, 5.03, 9.991], [-0.013, 9.078, 11.043], [2.336, 8.826, 7.52], [7.931, 0.789, 9.762], [2.235, 2.632, 10.642], [7.77, 0.373, 6.623], [4.191, 5.452, 6.15], [5.97, 3.712, 11.838], [1.474, 7.513, 7.997], [4.473, 1.714, 11.997], [8.383, 5.905, 6.444], [7.542, 0.557, 8.218], [5.347, 9.317, 7.97], [9.937, 8.491, 6.234], [5.214, 8.133, 9.085], [2.143, 9.734, 6.159], [0.087, 3.691, 12.321], [4.682, 8.73, 12.253], [3.81, 8.4, 9.853], [9.68, -0.02, 11.144], [5.153, 6.782, 8.17], [8.458, 3.424, 8.309], [1.964, 1.822, 12.982], [2.932, 2.97, 9.224], [2.792, 10.469, 11.21], [5.375, 6.476, 6.573], [7.074, 8.243, 13.064], [8.534, 5.994, 8.069], [2.193, 8.023, 11.906], [9.028, 3.075, 6.811], [7.327, 6.152, 14.798], [9.816, 4.782, 10.109], [8.937, 9.77, 6.324], [0.113, 6.448, 11.872], [9.098, 7.178, 5.697], [3.725, 9.862, 5.718], [1.899, 6.135, 7.217], [8.078, 10.119, 10.946], [8.52, 4.809, 9.18], [6.031, 7.892, 11.891], [2.922, 4.879, 6.978], [5.168, 9.394, 6.342], [10.449, 7.977, 7.688], [7.542, 7.728, 14.544], [0.84, 8.941, 5.455], [6.325, 8.14, 10.278], [10.095, 0.942, 12.399], [9.082, 8.24, 14.707], [0.393, 2.246, 13.016], [6.382, 10.398, 5.909], [2.355, 1.893, 8.17], [0.843, 7.682, 11.082], [4.521, 2.59, 9.633], [5.467, 2.453, 10.931], [8.192, 1.866, 6.115], [2.893, 1.519, 11.706], [2.261, 3.598, 6.186], [1.345, 7.232, 9.596], [8.988, 4.465, 5.96], [9.863, 5.001, 11.719], [6.84, 5.039, 11.578], [4.212, 2.552, 22.954], [2.154, 9.549, 17.398], [2.922, 4.305, 23.324], [8.794, 9.477, 16.246], [1.546, 4.304, 21.854], [0.424, 9.554, 21.558], [8.204, 6.047, 21.364], [8.198, 9.549, 21.363], [1.804, 5.829, 17.615], [4.208, 9.552, 22.955], [6.902, 8.583, 15.832], [5.677, 6.053, 21.556], [5.362, 7.802, 23.375], [6.872, 1.639, 19.295], [2.95, 9.552, 21.372], [7.701, 4.988, 16.367], [1.598, 4.337, 19.737], [0.332, 4.612, 18.058], [6.868, 6.284, 17.635], [8.168, 7.801, 23.316], [2.042, 0.672, 19.724], [6.115, 1.596, 14.48], [1.545, 7.805, 21.856], [9.624, 7.525, 19.63], [2.917, 0.802, 23.326], [3.143, 9.419, 19.242], [6.924, 7.737, 19.758], [4.214, 6.052, 22.952], [1.176, 2.752, 17.604], [6.797, 4.304, 21.849], [4.98, 9.743, 18.679], [10.609, 7.805, 23.379], [5.364, 4.303, 23.377], [2.92, 7.805, 23.328], [4.068, 4.242, 19.187], [4.273, 7.34, 18.51], [9.457, 9.552, 22.947], [2.954, 6.056, 21.371], [0.426, 2.555, 21.558], [5.673, 9.555, 21.559], [6.995, 4.282, 19.685], [9.458, 2.554, 22.948], [9.172, 9.384, 19.505], [2.604, 2.538, 19.133], [5.36, 0.804, 23.379], [5.608, 3.097, 18.55], [8.167, 0.805, 23.312], [10.607, 0.803, 23.376], [2.98, 6.034, 19.182], [7.669, 3.32, 14.557], [8.17, 4.306, 23.325], [9.661, 0.884, 19.144], [6.79, 0.804, 21.847], [8.2, 2.561, 21.364], [10.225, 1.878, 16.337], [0.429, 6.055, 21.563], [10.611, 4.302, 23.378], [4.104, 1.852, 18.18], [1.543, 0.804, 21.854], [9.458, 6.051, 22.95], [9.285, 5.802, 17.405], [1.999, 7.821, 19.79], [6.792, 7.804, 21.846], [9.09, 3.268, 17.255], [6.027, 8.214, 17.971], [6.28, 3.709, 16.84], [10.476, 9.052, 17.632], [2.952, 2.55, 21.372], [8.247, 6.104, 19.261], [5.674, 2.555, 21.559], [8.614, 2.563, 19.326], [9.538, 4.412, 19.604], [6.882, 2.446, 14.554], [0.173, 5.506, 14.919], [1.379, 7.489, 15.013], [0.041, 2.477, 14.561], [0.765, 6.51, 14.973], [4.422, 7.337, 15.676], [0.967, 9.676, 17.061], [9.58, 1.038, 9.852], [3.622, 5.375, 14.726], [0.614, -0.05, 16.08], [4.018, 6.351, 15.21], [8.58, 0.848, 15.954]]}, "run_times": ["melt and quench of 2 cells with the learned potential PET-MAD, 64 runs (156 atoms): 2,138 to 4,787 s each on 4 vCPUs (AMD EPYC, Intel Xeon).", "r²SCAN relaxation, 121 runs (156 atoms): 128 to 679 s each on 16 vCPUs (AMD EPYC, Intel Xeon).", "HSE06 single point, 3 runs (156 atoms): 426 to 552 s each on 16 vCPUs (AMD EPYC)."]}